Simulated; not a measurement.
{"formula": "Ag3(SO4)F", "space_group": "P-43m", "property": "infrared spectrum", "method": {"name": "r²SCAN, from the harmonic vibrations at Γ and the Born charges", "program": "dft", "known_error": "In our tests of r²SCAN on 200 measured infrared and Raman lines of 41 crystals, half of the frequencies were within 1.6% and nine in ten within 7%, soft ones worst, but no intensity was compared with a measurement."}, "notes": ["By symmetry, the optical modes are A1 + E, seen in Raman spectra alone; 5T2, seen in both Raman and infrared spectra; and 2T1, seen in neither.", "Only a few kinds of bond are examined in naming a mode's motion, so it may also stretch others.", "The lines are at their harmonic, transverse frequencies. Stability away from Γ wasn't calculated. Intensities are areas, averaged over directions and for a mole of the formula as it's written. A relative one has the largest as 100, and is null where symmetry forbids the line. Only the main shares of the kinetic energy are given.", "The remaining notes are on the crystal's structure and ground state.", "r²SCAN puts Cu's and Ag's filled d levels too high, so such a compound's gap is typically 0.8 to 1.5 eV too narrow, and can close."], "structure": {"cell": {"a": 4.995}, "sites": [["Ag", "3c", 0, 0.5, 0.5], ["S", "1a", 0, 0, 0], ["O", "4e", 0.1717, 0.1717, 0.1717], ["F", "1b", 0.5, 0.5, 0.5]], "relaxed_in": "r²SCAN", "starting_structure": "a calculated one, made by putting other elements into a structure from the Materials Project or the Crystallography Open Database and relaxing it with the learned potential PET-OMat"}, "values": {"infrared_active_lines": 5, "strongest_line_cm-1": 1053, "its_intensity_km_per_mol": 3360, "total_intensity_km_per_mol": 4411, "highest_polar_longitudinal_frequency_cm-1": 1117, "lines": [{"frequency_cm-1": 29, "symmetry": "T1", "relative_intensity": null, "raman_active": false, "kinetic_energy": "Ag 88%"}, {"frequency_cm-1": 64, "symmetry": "T2", "relative_intensity": 0, "raman_active": true, "kinetic_energy": "Ag 91%"}, {"frequency_cm-1": 138, "symmetry": "T2", "relative_intensity": 17, "raman_active": true, "kinetic_energy": "O 48%, Ag 27%, S 21%", "motion": "shifts SO₄ groups"}, {"frequency_cm-1": 183, "symmetry": "T1", "relative_intensity": null, "raman_active": false, "kinetic_energy": "O 88%", "motion": "turns SO₄ groups"}, {"frequency_cm-1": 213, "symmetry": "T2", "relative_intensity": 6, "raman_active": true, "kinetic_energy": "F 86%"}, {"frequency_cm-1": 457, "symmetry": "E", "relative_intensity": null, "raman_active": true, "kinetic_energy": "O 100%", "motion": "bends SO₄ groups"}, {"frequency_cm-1": 589, "symmetry": "T2", "relative_intensity": 8, "raman_active": true, "kinetic_energy": "O 76%, S 24%", "motion": "bends SO₄ groups"}, {"frequency_cm-1": 965, "symmetry": "A1", "relative_intensity": null, "raman_active": true, "kinetic_energy": "O 100%", "motion": "stretches S–O symmetrically"}, {"frequency_cm-1": 1053, "symmetry": "T2", "relative_intensity": 100, "raman_active": true, "kinetic_energy": "O 56%, S 44%", "motion": "stretches S–O antisymmetrically"}]}, "ground_state": {"method": "r²SCAN", "program": "dft", "energy_above_hull_meV_per_atom": 7, "magnetic_order": "none"}, "notes_on_the_results": {"notes": ["The Born charges, as means over directions and each element's atoms, are 1.40 for Ag, 3.94 for S, −1.69 for O and −1.37 for F. A line's dipole needn't follow from the mean Born charges, since their principal values run from −2.80 to −1.14 for O. A flat surface's strongest phonon polariton, at which the permittivity is −1, lies at 1102 cm⁻¹."]}, "run_times": {"this_property": ["r²SCAN DFPT Γ-point phonons, permittivity and Born charges with their ground state (9 atoms, 128 k-points, further k-points of its own for the field's response): 90 s on 4 vCPUs (Intel Xeon Platinum 8124M)."]}}